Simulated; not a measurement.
{"formula": "La2Bi2O7", "space_group": "P2_1", "property": "band gap", "method": {"name": "HSE06, without phonons or spin–orbit coupling, but for the values that name the coupling", "program": "dft", "known_error": "In our tests on 150 semiconductors to which it gave 1 to 4 eV, HSE06 missed the measured gap by 0.3 eV on average, and was up to about 1 eV too narrow in ionic ones."}, "notes": ["The change that spin–orbit coupling makes to the gap is from HSE06 made self-consistent with it."], "caution": "The crystal's structure or ground state is in some doubt; see the notes after the results.", "values": {"band_gap_eV": 1.44, "gap_type": "direct", "valence_top_at": "Γ", "conduction_bottom_at": "Γ", "least_direct_gap_eV": 1.44, "band_gap_with_spin_orbit_eV": 1.46, "gap_type_with_spin_orbit": "indirect, but nearly direct", "least_direct_gap_with_spin_orbit_eV": 1.48}, "structure": {"cell": {"a": 8.187, "b": 6.012, "c": 14.307, "beta": 101.31}, "sites": [["La", "2a", 0.1388, 0, 0.0655], ["La", "2a", 0.2666, 0.4457, 0.4363], ["La", "2a", 0.2747, 0.942, 0.6107], ["La", "2a", 0.3407, 0.4552, 0.8885], ["Bi", "2a", 0.0222, 0.4384, 0.6202], ["Bi", "2a", 0.0663, 0.9346, 0.8162], ["Bi", "2a", 0.4276, 0.4577, 0.1753], ["Bi", "2a", 0.4497, 0.9637, 0.344], ["O", "2a", -0.0118, 0.0496, 0.6799], ["O", "2a", 0.0672, 0.213, 0.9081], ["O", "2a", 0.0751, 0.6885, 0.5176], ["O", "2a", 0.1393, 0.7339, 0.9403], ["O", "2a", 0.1075, 0.6277, 0.7564], ["O", "2a", 0.1817, 0.3302, 0.1694], ["O", "2a", 0.2281, 0.0544, 0.4305], ["O", "2a", 0.3063, 0.3314, 0.6025], ["O", "2a", 0.3127, 0.0778, 0.8085], ["O", "2a", 0.3797, 0.7828, 0.13], ["O", "2a", 0.4154, 0.2758, 0.0492], ["O", "2a", 0.4278, 0.5491, 0.3165], ["O", "2a", 0.4546, 0.7053, 0.5422], ["O", "2a", 0.4444, 0.6759, 0.7569]], "relaxed_in": "r²SCAN", "starting_structure": "a calculated one from the Materials Project"}, "ground_state": {"method": "r²SCAN", "program": "dft", "energy_above_hull_meV_per_atom": 61, "band_gap_eV": 0.85, "band_gap_with_spin_orbit_eV": 0.88, "magnetic_order": "none"}, "notes_on_the_results": {"notes": ["The coupling changes the ground state's gap by at most a third, and on average narrows its direct gaps by under a third of the least one, so the bands are taken not to be inverted by it.", "The remaining notes are on the crystal's structure and ground state.", "The crystal's relaxation moved far from the starting structure.", "The ground state's band edges weren't searched for again with spin–orbit coupling, so its gap with that may be too wide."]}, "run_times": {"this_property": ["HSE06 single point with band energies, 2 runs (44 atoms, 18 k-points, bands at 6 k-points): 64 to 66 s each on 32 vCPUs (AMD EPYC).", "HSE06 single point with band energies (44 atoms, 9 k-points, bands at 7 k-points): 70 s on 16 vCPUs (AMD EPYC).", "HSE06+SOC single point (44 atoms, 18 k-points): 6.8 min on 32 vCPUs (AMD EPYC).", "Together these used 5.1 vCPU-hours."]}}